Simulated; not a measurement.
{"formula": "Li2V2F7", "space_group": "P-1", "property": "magnetocrystalline anisotropy and orbital moments", "method": {"name": "r²SCAN with spin–orbit coupling, in the projected form, by second variation, without the spins' canting", "program": "dft", "known_error": "Our tests hardly cover such a crystal, and so don't give its error. r²SCAN has no unique form for spins that can tilt. On 60 random magnets with small cells, in the DFT code but with older PAW data and coarser k-meshes, the spin–orbit part in its multicollinear form, which we trust less, differed from the projected form's by a median of 21%, and had the other sign for 6."}, "notes": ["These values belong to the calculated collinear order, which may well not be the real one, and another order would have others.", "In the calculated order, spins are opposed in all of the V1–V1 pairs at 3.08 Å and in all of the V1–V2 pairs at 3.10 Å. An element's sites are numbered as they come in the structure. The real crystal's pattern can be another.", "The anisotropy is for 0 K, and includes the dipolar energy. We haven't tested the orbital moments against measurements.", "The remaining notes are on the crystal's structure and ground state.", "In our tests on five chlorides and bromides, the gap in r²SCAN with a U was up to 1.5 eV too narrow. We have tested no fluoride, whose gap may be several eV too narrow.", "r²SCAN+U can choose the wrong magnetic order, or give one to a crystal that really has none."], "caution": "Some of these results are doubtful; see the notes after them.", "structure": {"cell": {"a": 5.291, "b": 6.726, "c": 8.395, "alpha": 71.53, "beta": 76.06, "gamma": 84.45}, "sites": [["Li", "2i", 0.129, 0.0267, 0.25], ["Li", "2i", 0.3332, 0.7613, 0.9016], ["V", "2i", 0.1828, 0.4892, 0.3295], ["V", "2i", 0.2909, 0.283, 0.8156], ["F", "2i", 0.0641, 0.2185, 0.3648], ["F", "2i", 0.0879, 0.6194, 0.102], ["F", "2i", 0.1685, 0.0146, 0.8201], ["F", "2i", 0.1984, 0.4089, 0.5804], ["F", "2i", 0.3287, 0.7717, 0.2922], ["F", "2i", 0.362, 0.1844, 0.0452], ["F", "2i", 0.4403, 0.5654, 0.7789]], "relaxed_in": "r²SCAN+U (U = 1 eV on V)", "starting_structure": "a calculated one from the Materials Project"}, "values": {"anisotropy_constant_MJ_per_m3": 0.015, "anisotropy_energy_meV_per_magnetic_atom": 0.0066, "easy_axis": "[0.83 1 0.61]", "hard_axis": "[1 −0.23 −0.29]", "direction_is_clear_of_the_known_error": false, "orbital_moments_μB": {"spins along [0.83 1 0.61]": {"V1": -0.041, "V2": -0.043}, "spins along [0.01 1 −0.85]": {"V1": -0.04, "V2": -0.042}}}, "ground_state": {"method": "r²SCAN+U", "program": "dft", "energy_above_hull_meV_per_atom": 72, "magnetic_order": "antiferromagnetic", "kind_of_order_is_decided_in_this_method": false}, "notes_on_the_results": {"notes": ["These values may be far off, even in sign, since it is an insulator whose V has 2 of one spin's d orbitals, and none of the other's, over 80% full.", "Spin–orbit coupling is added to the collinear state by second variation. In r²SCAN the spin moments within atomic spheres are V1 ±1.80, V2 ±1.87 μB. This calculation leaves out the U, so its moments and gap differ from the ground state's. Without spin–orbit coupling, and on a rough k-mesh, the gap is about 0.2 eV.", "The easiest direction comes out as [0.83 1 0.61]. Spins along [0.01 1 −0.85] cost 0.0066 meV per magnetic atom more, and along [1 −0.23 −0.29], the hardest, 0.1610. The barrier between the first two is K = 0.0155 MJ/m³, to within about 0.0003 from the k-points and their smearing. K is less than semilocal functionals usually miss by in an insulator, so which direction is easier isn't settled.", "In meV per magnetic atom, the energy along [0.01 1 −0.85] less that along [0.83 1 0.61] is made of +0.0049 from spin–orbit coupling in second variation and +0.0018 from the dipolar fields between the atoms (without a sample's shape). Half the change in each element's spin–orbit energy is Li +0.0000, V +0.0054, F −0.0004. That splits what two elements cause together equally between them, and would add up to the first part if second order were exact.", "Orbital moments are means over a site's atoms, projected on orthogonalised (Löwdin) atomic orbitals, in second variation, and positive where parallel to the atom's spin.", "The dipolar part is summed over the spin density of the run without spin–orbit coupling. It leaves out each atom's field on itself, taking an atom to be all the points that lie nearest to it. With touching spheres as the atoms, it would be +0.0015 meV per magnetic atom, in place of +0.0018.", "In its projected form, r²SCAN sees the spin density only along the direction that is being tested, so a tilt of the spins away from that direction has no exchange field. Symmetry lets the spins cant when they lie along some of these directions. The projected form leaves out the energy of that canting, which can exceed the whole anisotropy, and reverse its sign. Second variation in the multicollinear form, which includes canting but can also give an ion a false anisotropy, above all one of spin ½, would make the whole energy along [0.01 1 −0.85] less that along [0.83 1 0.61] +0.0020 meV per magnetic atom, in place of +0.0066, and [0.65 −0.02 1] the easiest direction.", "The finest k-mesh has 480 points, with a smearing of 0.05 eV. The directions are compared by their free energies at that smearing. The PAW data and the cutoff, of 627 eV, are the defaults of the DFT code.", "The remaining notes are on the crystal's structure and ground state.", "The magnetic order is undecided, since the lowest states are too close to rank with confidence."]}, "run_times": {"this_property": ["r²SCAN single point (22 atoms, 60 k-points, spin-polarised): 80 s on 8 vCPUs (Intel Xeon).", "NumPy and SciPy, dipolar sum over the spin density: 14 s on 8 vCPUs (Intel Xeon).", "r²SCAN single point with force-theorem magnetic anisotropy, continued from the converged state, 2 runs (22 atoms, 60 k-points, 480-point k-mesh for the non-self-consistent bands, spin-polarised): 9.4 to 9.8 min each on 8 vCPUs (Intel Xeon).", "Together these used 2.8 vCPU-hours."]}}